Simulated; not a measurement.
{"formula": "CrCoH", "space_group": "Pmma", "property": "relaxed structure and formation energy", "method": {"name": "r²SCAN", "program": "dft", "known_error": "On magnetic metals in our tests, it missed measured formation enthalpies by 0.08 eV per atom and volumes by 2% on average. Its competing phases and elements may have used any of our builds. Put on one zero, their energies agreed within 0.13 meV per atom in nine of ten, but about one magnetic run in fifty ended in another state."}, "notes": ["A learned potential took the relaxation's first steps, and DFT finished it. No distortion of lower symmetry was looked for, except any that an order of spins or orbitals brings, so the crystal may be unstable against one.", "The hull is built from a list of measured and predicted phases of these elements, in the same method. Most of those were relaxed by a learned potential and then loosely by DFT, which in a few left the potential's cell as it was.", "In our tests the cohesive energies of 22 transition metals missed by 0.4 eV per atom on average, and a compound carries its elements' errors in proportion.", "The states at the Fermi level are averaged over about 0.1 eV.", "The formation energy leaves out zero-point energy, which matters with so much hydrogen.", "Our list of phases has no other structure of this formula, so none was compared.", "r²SCAN can give a metal moments that are too large, or that the real one lacks, and can choose the wrong order.", "r²SCAN puts the magnetic metals Cr, Fe and Co too low in energy beside many of their compounds, so this crystal's energy above the hull may be too high."], "caution": "Some of these results are doubtful; see the notes after them.", "values": {"formation_energy_eV_per_atom": 0.077, "energy_above_hull_meV_per_atom": 79, "cohesive_energy_eV_per_atom": 3.44, "band_gap_eV": 0.0, "states_at_fermi_level_per_eV_per_atom": 0.3, "unenhanced_sommerfeld_coefficient_mJ_per_K2_per_mol_of_atoms": 0.72, "density_g_per_cm3": 7.47, "volume_Å3_per_atom": 8.3, "magnetic_order": "antiferromagnetic", "kind_of_order_is_decided_in_this_method": false, "net_moment_μB_per_formula_unit": 0.0, "dimensions_of_bonding": 3, "is_polar": false, "nearest_neighbours_Å": {"Co–H": 1.83, "Cr–H": 1.91}, "neighbours": {"Cr": "4 H at 1.91 Å, 8 Co (2 at 2.47, 4 at 2.57 and 2 at 2.72 Å) and 4 Cr (2 at 2.65 and 2 at 2.74 Å)", "Co": "2 H at 1.83 Å (70° apart), 8 Cr (2 at 2.47, 4 at 2.57 and 2 at 2.72 Å) and 4 Co (2 at 2.56 and 2 at 2.65 Å)", "H": "2 Co at 1.83 Å and 4 Cr at 1.91 Å [HCo₂Cr₄ octahedron, angles 87 to 93°]"}, "lowest_mixture_of_other_formulas": [{"formula": "CrH2", "space_group": "I4/mmm", "share_of_atoms": 0.5, "formation_energy_eV_per_atom": -0.004, "structure_is_from": "the Materials Project"}, {"formula": "Co", "share_of_atoms": 0.333}, {"formula": "Cr", "share_of_atoms": 0.167}], "energy_above_that_mixture_meV_per_atom": 79}, "structure": {"cell": {"a": 4.216, "b": 2.653, "c": 4.452}, "sites": [["Cr", "2e", 0.25, 0, 0.196], ["Co", "2f", 0.25, 0.5, 0.6635], ["H", "2b", 0, 0.5, 0]], "relaxed_in": "r²SCAN", "before_relaxation": {"source": "a calculated one, made by putting other elements into a structure from the Materials Project or the Crystallography Open Database and relaxing it with the learned potential PET-OMat", "space_group": "Pmma", "cell": {"a": 4.132, "b": 2.563, "c": 4.48}, "sites": [["Cr", "2e", 0.25, 0, 0.1883], ["Co", "2f", 0.25, 0.5, 0.6586], ["H", "2b", 0, 0.5, 0]]}}, "notes_on_the_results": {"notes": ["Through its 4 H, Cr shares edges with 4 Cr, and corners with 4 Cr (Cr–H–Cr 180°). That count leaves out Co.", "The formation energy is relative to antiferromagnetic bcc Cr, ferromagnetic fcc Co (lower in r²SCAN than its usual form) and H₂ molecules.", "The relaxed crystal is itself among the listed phases, one from our own calculations.", "The magnetic order is undecided, since the lowest states are too close to rank with confidence.", "In its magnetic order, a distortion strains the crystal by up to 0.8% and shifts atoms by up to 0.03 Å, which is averaged out in the structure that is given."]}, "run_times": {"relaxation_and_ground_state": ["r²SCAN single point, 32 runs: from 6 s (6 atoms, 640 k-points, light settings) to 30 s (12 atoms, 320 k-points, spin-polarised, light settings) on 4 vCPUs (Intel Xeon), summing to 8.8 min.", "r²SCAN single point, 17 runs (12 atoms, spin-polarised): from 6 s (336 k-points, light settings) to 24 s (1,000 k-points) on 16 vCPUs (Intel Xeon), summing to 3.6 min.", "r²SCAN relaxation, 9 runs (spin-polarised): from 9 s (6 atoms, 648 k-points, 6 steps) to 34 s (12 atoms, 420 k-points, 9 steps) on 16 vCPUs (Intel Xeon), summing to 2.9 min.", "r²SCAN single point with band energies (12 atoms, 1,000 k-points, bands at 586 k-points, spin-polarised): 45 s on 16 vCPUs (Intel Xeon).", "Together these used 2.5 vCPU-hours."]}}